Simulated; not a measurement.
{"pair": "Ga–Kr", "atomic_numbers": [31, 36], "series": ["Short-range repulsion between Ga and another atom", "Short-range repulsion between Kr and another atom"], "about": "The energy of two neutral atoms as they're pushed together, over that of the separate atoms in the same method. It sets how an ion scatters and slows in plasma etching, sputtering and implantation. Each value is that of the lowest electronic state found with the nuclei at rest. A real collision can be too fast to stay in that state, and can eject electrons, and in a solid the neighbours change the last few eV.", "method": "All-electron calculations in PySCF, spin-unrestricted, with scalar relativity (spin-free X2C), Gaussian nuclei, density fitting and no spin–orbit coupling. The basis is Dyall's uncontracted all-electron triple-zeta one, to which we added even-tempered diffuse functions, and d and f functions in its gaps. It has no counterpoise correction. Of the functionals, r²SCAN is the main one, and only ωB97M-V has a term for dispersion.", "search": "At each distance r²SCAN searched the spins and the numbers of filled σ, π, δ and φ orbitals, in the like double-zeta basis, with real orbitals and the symmetry C2v. It moved one electron at a time, tried the neighbouring distances' configurations and orbitals, and tried opposite spins on the two atoms. The other methods ranked up to twelve of its configurations within 2 eV of its lowest, in that basis. Its own lowest few and each of theirs were then run in the triple-zeta basis, where each method gives its lowest. They all start from r²SCAN's orbitals, so they can miss a state that it puts higher or lacks, as where Hartree–Fock would part the two spins further, or slide into another of the same symmetry. No solution's stability was tested, so one may be a saddle point, and too high. For each free atom, up to eight within 2 eV were run in every method. A d-block atom was also run from every high-spin filling of its s and d orbitals, and of their hybrids. Under about 100 eV, Hartree–Fock then made a like search of its own for the pair, and gives the lower of its two results. MP2 and CCSD(T) weren't run on that search's states.", "correlated_methods": "CCSD(T) is unrestricted MP2 in the triple-zeta basis, plus the difference between CCSD(T) and MP2 in the double-zeta one, without its highest empty orbitals. For the pair it's the lowest over the configurations that are lowest in r²SCAN, ωB97M-V or MP2. A run with an amplitude over 0.6 has broken down, and isn't counted, for the pair or for an atom. CCSD(T) also needs the same Hartree–Fock determinant in both bases. So under 100 eV it isn't given where a jump in the difference between their MP2 correlation energies suggests otherwise, as at about 0.2% of points. MP2 and CCSD(T) correlate the outer 21 of the 67 electrons, and are given only at distances where a gap still lies between those and the rest. In MP2 tests of four heavy pairs that freeze shallow shells, that raised the repulsion by up to 4% at 20 to 110 eV, and by up to 16% at a few eV.", "formulas": "ZBL, Kr–C and Molière aren't calculations of this pair. They're the general screened Coulomb formulas that simulators of sputtering and implantation use, with the last two on Firsov's screening length, as in SDTrimSP's manual (Mutzke et al., report IPP 2019-02).", "numerical_checks": "A sample of 89 pairs was searched again, about twice as widely. Atoms with open d shells are the hardest to search, and there is one such atom in 39 of those pairs, and two in 14. Of the sample's 1845 distances, the second search was over 0.05 eV lower at 5 (at worst by 0.08 eV, for Mg–La at 2.2 Å, or 4% of its energy of 2.11 eV), and the first at 4 (at worst by 0.12 eV, for Br–Zr at 2 Å, or 7.1% of its energy of -1.67 eV). At 24 test geometries of 12 pairs, a much finer grid, exact integrals on the same density, and dropping fewer nearly dependent functions each moved r²SCAN's repulsion by at most 0.004 eV, and at most 0.7%.", "lab_check": "This sort of pair hasn't been checked against measurements, which we have only for pairs of noble gases. Pairs of noble gases missed our check against 26 curves of 14 pairs, which were fitted to the scattering of fast beams between 1954 and 1974, and mostly come from one review (Leonas, Sov. Phys. Usp. 15, 266 (1973)). At the middles of those curves, from 0.4 to 78 eV, r²SCAN's closest approach is off by a mean 5.4% (the mark was 5%, the signed mean is +3.7% and the worst 13%), CCSD(T)'s by 5.4% and the ZBL formula's by 9.7%. In its changes between pairs, of a mean 0.61 Å, r²SCAN is off by 21% (the mark was a third), with the right sign in 219 of the 222 over 0.1 Å.", "free_atoms_in_r²SCAN": {"Ga": {"spin": 1, "highest_filled_level_eV": -3.18}, "Kr": {"spin": 0, "highest_filled_level_eV": -9.65}}, "energies_eV": [{"distance_Å": 0.25, "r²SCAN": 11295.0, "LDA": 11272.0, "PBE0": 11288.7, "ωB97M-V": 11294.9, "Hartree–Fock": 11299.6, "ZBL": 11433.8, "Kr–C": 11218.6, "Molière": 11257.3}, {"distance_Å": 0.3, "r²SCAN": 7327.4, "LDA": 7309.9, "PBE0": 7322.8, "ωB97M-V": 7327.8, "Hartree–Fock": 7331.6, "ZBL": 7394.8, "Kr–C": 7301.7, "Molière": 7597.0}, {"distance_Å": 0.35, "r²SCAN": 4877.2, "LDA": 4864.0, "PBE0": 4874.1, "ωB97M-V": 4878.1, "Hartree–Fock": 4880.0, "MP2": 4881.3, "CCSD(T)": 4881.1, "ZBL": 4993.4, "Kr–C": 4949.7, "Molière": 5364.6}, {"distance_Å": 0.4, "r²SCAN": 3407.3, "LDA": 3396.1, "PBE0": 3405.7, "ωB97M-V": 3409.0, "Hartree–Fock": 3413.9, "MP2": 3413.1, "CCSD(T)": 3413.3, "ZBL": 3487.4, "Kr–C": 3461.4, "Molière": 3910.7}, {"distance_Å": 0.45, "r²SCAN": 2440.0, "LDA": 2429.4, "PBE0": 2438.8, "ωB97M-V": 2441.8, "Hartree–Fock": 2448.5, "MP2": 2446.1, "CCSD(T)": 2446.4, "ZBL": 2502.5, "Kr–C": 2481.9, "Molière": 2916.8}, {"distance_Å": 0.5, "r²SCAN": 1778.7, "LDA": 1769.8, "PBE0": 1777.1, "ωB97M-V": 1779.9, "Hartree–Fock": 1783.1, "MP2": 1783.6, "CCSD(T)": 1783.3, "ZBL": 1835.9, "Kr–C": 1816.9, "Molière": 2212.6}, {"distance_Å": 0.6, "r²SCAN": 1015.5, "LDA": 1009.7, "PBE0": 1015.0, "ωB97M-V": 1017.2, "Hartree–Fock": 1019.1, "MP2": 1020.0, "CCSD(T)": 1019.7, "ZBL": 1040.8, "Kr–C": 1023.7, "Molière": 1319.3}, {"distance_Å": 0.7, "r²SCAN": 570.5, "LDA": 566.1, "PBE0": 570.3, "ωB97M-V": 571.6, "Hartree–Fock": 573.0, "MP2": 571.9, "CCSD(T)": 572.0, "ZBL": 621.7, "Kr–C": 607.6, "Molière": 812.8}, {"distance_Å": 0.8, "r²SCAN": 329.1, "LDA": 326.0, "PBE0": 329.3, "ωB97M-V": 330.2, "Hartree–Fock": 331.1, "MP2": 329.6, "CCSD(T)": 329.8, "ZBL": 386.0, "Kr–C": 375.0, "Molière": 512.1}, {"distance_Å": 0.9, "r²SCAN": 201.2, "LDA": 198.7, "PBE0": 201.5, "ωB97M-V": 202.2, "Hartree–Fock": 203.2, "MP2": 201.4, "CCSD(T)": 201.7, "ZBL": 247.1, "Kr–C": 238.3, "Molière": 327.9}, {"distance_Å": 1.0, "r²SCAN": 129.1, "LDA": 127.0, "PBE0": 129.4, "ωB97M-V": 130.0, "Hartree–Fock": 131.3, "MP2": 129.3, "CCSD(T)": 129.6, "ZBL": 162.1, "Kr–C": 154.8, "Molière": 212.7}, {"distance_Å": 1.1, "r²SCAN": 85.59, "LDA": 83.69, "PBE0": 85.9, "ωB97M-V": 86.37, "Hartree–Fock": 87.98, "MP2": 85.75, "CCSD(T)": 86.2, "ZBL": 108.6, "Kr–C": 102.3, "Molière": 139.3}, {"distance_Å": 1.2, "r²SCAN": 57.78, "LDA": 56.09, "PBE0": 58.08, "ωB97M-V": 58.46, "Hartree–Fock": 60.21, "MP2": 57.96, "CCSD(T)": 58.43, "ZBL": 74.13, "Kr–C": 68.52, "Molière": 92.05}, {"distance_Å": 1.3, "r²SCAN": 39.38, "LDA": 37.88, "PBE0": 39.64, "ωB97M-V": 39.96, "Hartree–Fock": 41.67, "MP2": 39.56, "CCSD(T)": 40.0, "ZBL": 51.47, "Kr–C": 46.36, "Molière": 61.24}, {"distance_Å": 1.4, "r²SCAN": 26.99, "LDA": 25.69, "PBE0": 27.23, "ωB97M-V": 27.49, "Hartree–Fock": 29.06, "MP2": 27.18, "CCSD(T)": 27.56, "ZBL": 36.29, "Kr–C": 31.62, "Molière": 40.98}, {"distance_Å": 1.5, "r²SCAN": 18.6, "LDA": 17.48, "PBE0": 18.82, "ωB97M-V": 19.03, "Hartree–Fock": 20.42, "MP2": 18.8, "CCSD(T)": 19.11, "ZBL": 25.96, "Kr–C": 21.72, "Molière": 27.57}, {"distance_Å": 1.6, "r²SCAN": 12.9, "LDA": 11.94, "PBE0": 13.1, "ωB97M-V": 13.27, "Hartree–Fock": 14.48, "MP2": 13.11, "CCSD(T)": 13.36, "ZBL": 18.81, "Kr–C": 15.0, "Molière": 18.63}, {"distance_Å": 1.8, "r²SCAN": 6.335, "LDA": 5.619, "PBE0": 6.493, "ωB97M-V": 6.621, "Hartree–Fock": 7.529, "MP2": 6.543, "CCSD(T)": 6.693, "ZBL": 10.23, "Kr–C": 7.246, "Molière": 8.599}, {"distance_Å": 2.0, "r²SCAN": 3.171, "LDA": 2.618, "PBE0": 3.295, "ωB97M-V": 3.397, "Hartree–Fock": 4.104, "MP2": 3.368, "CCSD(T)": 3.463, "ZBL": 5.784, "Kr–C": 3.55, "Molière": 4.02}, {"distance_Å": 2.2, "r²SCAN": 1.589, "LDA": 1.149, "PBE0": 1.684, "ωB97M-V": 1.763, "Hartree–Fock": 2.331, "MP2": 1.756, "CCSD(T)": 1.824, "ZBL": 3.376, "Kr–C": 1.758, "Molière": 1.898}, {"distance_Å": 2.4, "r²SCAN": 0.78, "LDA": 0.425, "PBE0": 0.848, "ωB97M-V": 0.903, "Hartree–Fock": 1.36, "MP2": 0.905, "CCSD(T)": 0.958, "ZBL": 2.019, "Kr–C": 0.878, "Molière": 0.904}, {"distance_Å": 2.6, "r²SCAN": 0.364, "LDA": 0.079, "PBE0": 0.41, "ωB97M-V": 0.442, "Hartree–Fock": 0.803, "MP2": 0.447, "CCSD(T)": 0.49, "ZBL": 1.231, "Kr–C": 0.442, "Molière": 0.433}, {"distance_Å": 2.8, "r²SCAN": 0.153, "LDA": -0.072, "PBE0": 0.184, "ωB97M-V": 0.197, "Hartree–Fock": 0.475, "MP2": 0.202, "CCSD(T)": 0.236, "ZBL": 0.762, "Kr–C": 0.223, "Molière": 0.209}, {"distance_Å": 3.0, "r²SCAN": 0.05, "LDA": -0.125, "PBE0": 0.071, "ωB97M-V": 0.069, "Hartree–Fock": 0.279, "MP2": 0.075, "CCSD(T)": 0.1, "ZBL": 0.477, "Kr–C": 0.114, "Molière": 0.101}, {"distance_Å": 3.25, "r²SCAN": -0.004, "LDA": -0.127, "PBE0": 0.009, "ωB97M-V": -0.002, "Hartree–Fock": 0.141, "MP2": 0.001, "CCSD(T)": 0.019, "ZBL": 0.269, "Kr–C": 0.049, "Molière": 0.041}], "closest_approach": {"about": "The turning point of a head-on collision with that energy in the centre-of-mass frame, by interpolating each method's energies.", "values": [{"energy_eV": 1, "distance_Å": {"r²SCAN": 2.331, "LDA": 2.231, "PBE0": 2.353, "ωB97M-V": 2.37, "Hartree–Fock": 2.516, "MP2": 2.37, "CCSD(T)": 2.387, "ZBL": 2.686, "Kr–C": 2.362, "Molière": 2.373}, "formulas'_errors_in_%_of_r²SCAN's_distance": {"ZBL": 15.2, "Kr–C": 1.3, "Molière": 1.8}, "of_the_methods_but_Hartree–Fock": {"spread_in_%_of_r²SCAN's_distance": 6.7, "against_ZBL": "all stop the atoms closer together"}}, {"energy_eV": 3, "distance_Å": {"r²SCAN": 2.016, "LDA": 1.965, "PBE0": 2.028, "ωB97M-V": 2.038, "Hartree–Fock": 2.109, "MP2": 2.035, "CCSD(T)": 2.044, "ZBL": 2.245, "Kr–C": 2.048, "Molière": 2.078}, "formulas'_errors_in_%_of_r²SCAN's_distance": {"ZBL": 11.4, "Kr–C": 1.6, "Molière": 3.1}, "of_the_methods_but_Hartree–Fock": {"spread_in_%_of_r²SCAN's_distance": 3.9, "against_ZBL": "all stop the atoms closer together"}}, {"energy_eV": 10, "distance_Å": {"r²SCAN": 1.671, "LDA": 1.647, "PBE0": 1.676, "ωB97M-V": 1.68, "Hartree–Fock": 1.711, "MP2": 1.677, "CCSD(T)": 1.682, "ZBL": 1.808, "Kr–C": 1.711, "Molière": 1.761}, "formulas'_errors_in_%_of_r²SCAN's_distance": {"ZBL": 8.2, "Kr–C": 2.4, "Molière": 5.4}, "of_the_methods_but_Hartree–Fock": {"spread_in_%_of_r²SCAN's_distance": 2.1, "against_ZBL": "all stop the atoms closer together"}}, {"energy_eV": 30, "distance_Å": {"r²SCAN": 1.372, "LDA": 1.36, "PBE0": 1.374, "ωB97M-V": 1.376, "Hartree–Fock": 1.391, "MP2": 1.374, "CCSD(T)": 1.377, "ZBL": 1.456, "Kr–C": 1.414, "Molière": 1.479}, "formulas'_errors_in_%_of_r²SCAN's_distance": {"ZBL": 6.2, "Kr–C": 3.1, "Molière": 7.8}, "of_the_methods_but_Hartree–Fock": {"spread_in_%_of_r²SCAN's_distance": 1.3, "against_ZBL": "all stop the atoms closer together"}}, {"energy_eV": 100, "distance_Å": {"r²SCAN": 1.061, "LDA": 1.057, "PBE0": 1.062, "ωB97M-V": 1.063, "Hartree–Fock": 1.067, "MP2": 1.062, "CCSD(T)": 1.063, "ZBL": 1.121, "Kr–C": 1.106, "Molière": 1.18}, "formulas'_errors_in_%_of_r²SCAN's_distance": {"ZBL": 5.6, "Kr–C": 4.2, "Molière": 11.2}, "of_the_methods_but_Hartree–Fock": {"spread_in_%_of_r²SCAN's_distance": 0.6, "against_ZBL": "all stop the atoms closer together"}}, {"energy_eV": 300, "distance_Å": {"r²SCAN": 0.818, "LDA": 0.816, "PBE0": 0.818, "ωB97M-V": 0.819, "Hartree–Fock": 0.819, "MP2": 0.818, "CCSD(T)": 0.818, "ZBL": 0.856, "Kr–C": 0.848, "Molière": 0.92}, "formulas'_errors_in_%_of_r²SCAN's_distance": {"ZBL": 4.6, "Kr–C": 3.7, "Molière": 12.5}, "of_the_methods_but_Hartree–Fock": {"spread_in_%_of_r²SCAN's_distance": 0.3, "against_ZBL": "all stop the atoms closer together"}}, {"energy_eV": 1000, "distance_Å": {"r²SCAN": 0.603, "LDA": 0.602, "PBE0": 0.603, "ωB97M-V": 0.603, "Hartree–Fock": 0.603, "MP2": 0.604, "CCSD(T)": 0.603, "ZBL": 0.607, "Kr–C": 0.604, "Molière": 0.657}, "formulas'_errors_in_%_of_r²SCAN's_distance": {"ZBL": 0.8, "Kr–C": 0.3, "Molière": 8.9}, "of_the_methods_but_Hartree–Fock": {"spread_in_%_of_r²SCAN's_distance": 0.3, "against_ZBL": "all stop the atoms closer together"}}, {"energy_eV": 3000, "distance_Å": {"r²SCAN": 0.4187, "LDA": 0.4181, "PBE0": 0.4186, "ωB97M-V": 0.4188, "Hartree–Fock": 0.4191, "MP2": 0.419, "CCSD(T)": 0.419, "ZBL": 0.4222, "Kr–C": 0.4211, "Molière": 0.4451}, "formulas'_errors_in_%_of_r²SCAN's_distance": {"ZBL": 0.8, "Kr–C": 0.6, "Molière": 6.3}, "of_the_methods_but_Hartree–Fock": {"spread_in_%_of_r²SCAN's_distance": 0.2, "against_ZBL": "all stop the atoms closer together"}}]}, "momentum_transfer_cross_section": {"about": "The classical scattering integral of 1 − cos θ over the impact area, at that energy in the centre-of-mass frame, by our own quadrature. A calculated curve counts only where it's positive, so the pair's attraction is left out. The nuclear stopping is the energy that the moving atom loses to one at rest, integrated over the impact area, and so is that area times half its loss in a head-on collision. It's for the elements' mean masses, and leaves out electronic stopping.", "values": [{"energy_eV": 100, "area_Å²": {"r²SCAN": 4.16, "LDA": 4.12, "PBE0": 4.17, "ωB97M-V": 4.18, "Hartree–Fock": 4.22, "MP2": 4.16, "CCSD(T)": 4.17, "ZBL": 4.63, "Kr–C": 4.48, "Molière": 5.02}, "formulas'_errors_in_%_of_r²SCAN's_area": {"ZBL": 11.2, "Kr–C": 7.6, "Molière": 20.8}, "nuclear_stopping": {"Ga on Kr": {"energy_in_the_laboratory_eV": 183, "eV_Å²": {"r²SCAN": 378.0, "ZBL": 420.0}}, "Kr on Ga": {"energy_in_the_laboratory_eV": 220, "eV_Å²": {"r²SCAN": 454.0, "ZBL": 505.0}}}}, {"energy_eV": 300, "area_Å²": {"r²SCAN": 2.5, "LDA": 2.49, "PBE0": 2.5, "ωB97M-V": 2.51, "Hartree–Fock": 2.51, "MP2": 2.5, "CCSD(T)": 2.51, "ZBL": 2.77, "Kr–C": 2.72, "Molière": 3.16}, "formulas'_errors_in_%_of_r²SCAN's_area": {"ZBL": 10.6, "Kr–C": 8.7, "Molière": 26.5}, "nuclear_stopping": {"Ga on Kr": {"energy_in_the_laboratory_eV": 550, "eV_Å²": {"r²SCAN": 682.0, "ZBL": 755.0}}, "Kr on Ga": {"energy_in_the_laboratory_eV": 661, "eV_Å²": {"r²SCAN": 820.0, "ZBL": 907.0}}}}, {"energy_eV": 1000, "area_Å²": {"r²SCAN": 1.39, "LDA": 1.38, "PBE0": 1.39, "ωB97M-V": 1.39, "Hartree–Fock": 1.39, "MP2": 1.39, "CCSD(T)": 1.39, "ZBL": 1.45, "Kr–C": 1.44, "Molière": 1.7}, "formulas'_errors_in_%_of_r²SCAN's_area": {"ZBL": 4.7, "Kr–C": 3.5, "Molière": 22.8}, "nuclear_stopping": {"Ga on Kr": {"energy_in_the_laboratory_eV": 1832, "eV_Å²": {"r²SCAN": 1260.0, "ZBL": 1320.0}}, "Kr on Ga": {"energy_in_the_laboratory_eV": 2202, "eV_Å²": {"r²SCAN": 1510.0, "ZBL": 1590.0}}}}, {"energy_eV": 3000, "area_Å²": {"r²SCAN": 0.722, "LDA": 0.72, "PBE0": 0.722, "ωB97M-V": 0.722, "Hartree–Fock": 0.723, "MP2": 0.723, "CCSD(T)": 0.723, "ZBL": 0.734, "Kr–C": 0.729, "Molière": 0.842}, "formulas'_errors_in_%_of_r²SCAN's_area": {"ZBL": 1.7, "Kr–C": 1.0, "Molière": 16.7}, "nuclear_stopping": {"Ga on Kr": {"energy_in_the_laboratory_eV": 5496, "eV_Å²": {"r²SCAN": 1970.0, "ZBL": 2000.0}}, "Kr on Ga": {"energy_in_the_laboratory_eV": 6606, "eV_Å²": {"r²SCAN": 2360.0, "ZBL": 2400.0}}}}]}, "electronic_states": {"about": "In r²SCAN. The screening is the energy as a share of the bare nuclei's repulsion. The spin is the excess of electrons with one spin over those with the other, or 2S. Where S² is well over S(S + 1), the determinant mixes several spin states, and its spin needn't be the true ground state's. Other methods' spins are given where their lowest configuration's differs. A dipole is positive if the second atom's end is. The next configuration's energy is over the lowest's, and is given only where one that was run lies within 1 eV. It has to differ in its numbers of σ, π, δ or φ electrons, or of doubly filled orbitals.", "values": [{"distance_Å": 0.25, "screening": 0.176, "electrons": "27 σ, 28 π, 12 δ", "spin": 1, "S²": 0.75, "highest_filled_level_eV": -3.21, "dipole_D": 0.06, "next_configuration_eV": 0.78, "starts_tried": 6}, {"distance_Å": 0.3, "screening": 0.137, "electrons": "28 σ, 27 π, 12 δ", "spin": 1, "S²": 0.75, "highest_filled_level_eV": -2.35, "dipole_D": 5.19, "starts_tried": 14}, {"distance_Å": 0.35, "screening": 0.106, "electrons": "28 σ, 27 π, 12 δ", "spin": 1, "S²": 0.75, "highest_filled_level_eV": -3.11, "dipole_D": 4.8, "starts_tried": 14}, {"distance_Å": 0.4, "screening": 0.0848, "electrons": "28 σ, 27 π, 12 δ", "spin": 1, "S²": 0.75, "highest_filled_level_eV": -5.42, "dipole_D": 3.72, "next_configuration_eV": 0.74, "starts_tried": 9}, {"distance_Å": 0.45, "screening": 0.0683, "electrons": "28 σ, 28 π, 11 δ", "spin": 1, "S²": 0.75, "highest_filled_level_eV": -4.05, "dipole_D": 2.15, "starts_tried": 16}, {"distance_Å": 0.5, "screening": 0.0553, "electrons": "28 σ, 28 π, 11 δ", "spin": 1, "S²": 0.75, "highest_filled_level_eV": -2.81, "dipole_D": 1.41, "next_configuration_eV": 0.78, "starts_tried": 20}, {"distance_Å": 0.6, "screening": 0.0379, "electrons": "28 σ, 30 π, 9 δ", "spin": 3, "S²": 3.77, "highest_filled_level_eV": -3.45, "dipole_D": 2.17, "next_configuration_eV": 0.48, "starts_tried": 19}, {"distance_Å": 0.7, "screening": 0.0248, "electrons": "30 σ, 29 π, 8 δ", "spin": 1, "S²": 0.78, "highest_filled_level_eV": -2.37, "dipole_D": 2.91, "next_configuration_eV": 0.61, "starts_tried": 17}, {"distance_Å": 0.8, "screening": 0.0164, "electrons": "30 σ, 29 π, 8 δ", "spin": 1, "S²": 0.77, "highest_filled_level_eV": -2.27, "dipole_D": 3.41, "next_configuration_eV": 0.92, "starts_tried": 16}, {"distance_Å": 0.9, "screening": 0.0113, "electrons": "30 σ, 29 π, 8 δ", "spin": 1, "S²": 0.76, "highest_filled_level_eV": -2.26, "dipole_D": 3.92, "starts_tried": 13}, {"distance_Å": 1.0, "screening": 0.00803, "electrons": "30 σ, 29 π, 8 δ", "spin": 1, "S²": 0.76, "highest_filled_level_eV": -2.29, "dipole_D": 4.33, "starts_tried": 13}, {"distance_Å": 1.1, "screening": 0.00586, "electrons": "30 σ, 29 π, 8 δ", "spin": 1, "S²": 0.76, "highest_filled_level_eV": -2.33, "dipole_D": 4.66, "starts_tried": 12}, {"distance_Å": 1.2, "screening": 0.00431, "electrons": "30 σ, 29 π, 8 δ", "spin": 1, "S²": 0.76, "highest_filled_level_eV": -2.37, "dipole_D": 4.93, "starts_tried": 12}, {"distance_Å": 1.3, "screening": 0.00319, "electrons": "30 σ, 29 π, 8 δ", "spin": 1, "S²": 0.76, "highest_filled_level_eV": -2.41, "dipole_D": 5.13, "starts_tried": 9}, {"distance_Å": 1.4, "screening": 0.00235, "electrons": "30 σ, 29 π, 8 δ", "spin": 1, "S²": 0.76, "highest_filled_level_eV": -2.45, "dipole_D": 5.23, "starts_tried": 9}, {"distance_Å": 1.5, "screening": 0.00174, "electrons": "30 σ, 29 π, 8 δ", "spin": 1, "S²": 0.76, "highest_filled_level_eV": -2.48, "dipole_D": 5.24, "starts_tried": 9}, {"distance_Å": 1.6, "screening": 0.00128, "electrons": "30 σ, 29 π, 8 δ", "spin": 1, "S²": 0.76, "highest_filled_level_eV": -2.51, "dipole_D": 5.15, "starts_tried": 9}, {"distance_Å": 1.8, "screening": 0.00071, "electrons": "30 σ, 29 π, 8 δ", "spin": 1, "S²": 0.76, "highest_filled_level_eV": -2.58, "dipole_D": 4.71, "starts_tried": 8}, {"distance_Å": 2.0, "screening": 0.000395, "electrons": "30 σ, 29 π, 8 δ", "spin": 1, "S²": 0.76, "highest_filled_level_eV": -2.65, "dipole_D": 4.03, "starts_tried": 7}, {"distance_Å": 2.2, "screening": 0.000218, "electrons": "30 σ, 29 π, 8 δ", "spin": 1, "S²": 0.76, "highest_filled_level_eV": -2.73, "dipole_D": 3.28, "starts_tried": 6}, {"distance_Å": 2.4, "screening": 0.000116, "electrons": "30 σ, 29 π, 8 δ", "spin": 1, "S²": 0.76, "highest_filled_level_eV": -2.82, "dipole_D": 2.56, "starts_tried": 6}, {"distance_Å": 2.6, "screening": 5.89e-05, "electrons": "30 σ, 29 π, 8 δ", "spin": 1, "S²": 0.76, "highest_filled_level_eV": -2.9, "dipole_D": 1.94, "starts_tried": 6}, {"distance_Å": 2.8, "screening": 2.67e-05, "electrons": "30 σ, 29 π, 8 δ", "spin": 1, "S²": 0.76, "highest_filled_level_eV": -2.97, "dipole_D": 1.43, "next_configuration_eV": 0.83, "starts_tried": 6}, {"distance_Å": 3.0, "screening": 9.35e-06, "electrons": "30 σ, 29 π, 8 δ", "spin": 1, "S²": 0.76, "highest_filled_level_eV": -3.03, "dipole_D": 1.03, "next_configuration_eV": 0.57, "starts_tried": 6}, {"distance_Å": 3.25, "screening": -8.19e-07, "electrons": "30 σ, 29 π, 8 δ", "spin": 1, "S²": 0.76, "highest_filled_level_eV": -3.09, "dipole_D": 0.67, "next_configuration_eV": 0.35, "starts_tried": 6}]}, "convergence_with_the_basis": [{"distance_Å": 0.4, "r²SCAN_eV": {"double_zeta": 3452.9, "triple_zeta": 3407.3, "quadruple_zeta": 3403.8}, "triple_over_quadruple_in_%": 0.1}, {"distance_Å": 0.8, "r²SCAN_eV": {"double_zeta": 331.1, "triple_zeta": 329.1, "quadruple_zeta": 328.6}, "triple_over_quadruple_in_%": 0.2}, {"distance_Å": 1.4, "r²SCAN_eV": {"double_zeta": 27.16, "triple_zeta": 26.99, "quadruple_zeta": 26.86}, "triple_over_quadruple_in_%": 0.5}, {"distance_Å": 2.0, "r²SCAN_eV": {"double_zeta": 3.223, "triple_zeta": 3.171, "quadruple_zeta": 3.149}, "triple_over_quadruple_in_%": 0.7}], "against_VASP": {"about": "How close VASP's PAW files can come. These are other runs than those above: r²SCAN without spin and with Fermi smearing of 0.3 eV, for the pair and its atoms, so that both codes treat spin and occupations alike. The values are free energies. VASP had its PBE-made files, a cubic box of 11 Å and the stated cutoff. Its error is against PySCF with all electrons, and includes those of its frozen cores, its overlapping spheres, its cutoff and its box, and that of PySCF's basis. The box's reached 3.5% in tests with Cs, at 3 eV. VASP's error is given as a percentage only where the all-electron repulsion is over 3 eV. A null is a run that didn't converge or finish, as VASP's may not where its spheres overlap far.", "values": [{"distance_Å": 0.9, "all_electrons_eV": 201.2, "VASP_eV": {"Ga and Kr at 400 eV": 155.8, "Ga_d and Kr at 400 eV": 240.1, "Ga_sv_GW and Kr_GW at 900 eV": 158.9}, "error_in_%": {"Ga and Kr at 400 eV": -22.6, "Ga_d and Kr at 400 eV": 19.3, "Ga_sv_GW and Kr_GW at 900 eV": -21.0}}, {"distance_Å": 1.0, "all_electrons_eV": 129.1, "VASP_eV": {"Ga and Kr at 400 eV": 116.0, "Ga_d and Kr at 400 eV": 161.3, "Ga_sv_GW and Kr_GW at 900 eV": 101.9}, "error_in_%": {"Ga and Kr at 400 eV": -10.1, "Ga_d and Kr at 400 eV": 25.0, "Ga_sv_GW and Kr_GW at 900 eV": -21.0}}, {"distance_Å": 1.1, "all_electrons_eV": 85.55, "VASP_eV": {"Ga and Kr at 400 eV": 84.77, "Ga_d and Kr at 400 eV": 107.0, "Ga_sv_GW and Kr_GW at 900 eV": 70.79}, "error_in_%": {"Ga and Kr at 400 eV": -0.9, "Ga_d and Kr at 400 eV": 25.1, "Ga_sv_GW and Kr_GW at 900 eV": -17.3}}, {"distance_Å": 1.2, "all_electrons_eV": 57.75, "VASP_eV": {"Ga and Kr at 400 eV": 60.87, "Ga_d and Kr at 400 eV": 70.2, "Ga_sv_GW and Kr_GW at 900 eV": 51.79}, "error_in_%": {"Ga and Kr at 400 eV": 5.4, "Ga_d and Kr at 400 eV": 21.6, "Ga_sv_GW and Kr_GW at 900 eV": -10.3}}, {"distance_Å": 1.3, "all_electrons_eV": 39.34, "VASP_eV": {"Ga and Kr at 400 eV": 43.04, "Ga_d and Kr at 400 eV": 45.76, "Ga_sv_GW and Kr_GW at 900 eV": 38.25}, "error_in_%": {"Ga and Kr at 400 eV": 9.4, "Ga_d and Kr at 400 eV": 16.3, "Ga_sv_GW and Kr_GW at 900 eV": -2.8}}, {"distance_Å": 1.4, "all_electrons_eV": 26.96, "VASP_eV": {"Ga and Kr at 400 eV": 30.07, "Ga_d and Kr at 400 eV": 29.91, "Ga_sv_GW and Kr_GW at 900 eV": 27.72}, "error_in_%": {"Ga and Kr at 400 eV": 11.5, "Ga_d and Kr at 400 eV": 11.0, "Ga_sv_GW and Kr_GW at 900 eV": 2.8}}, {"distance_Å": 1.5, "all_electrons_eV": 18.57, "VASP_eV": {"Ga and Kr at 400 eV": 20.84, "Ga_d and Kr at 400 eV": 19.81, "Ga_sv_GW and Kr_GW at 900 eV": 19.55}, "error_in_%": {"Ga and Kr at 400 eV": 12.2, "Ga_d and Kr at 400 eV": 6.7, "Ga_sv_GW and Kr_GW at 900 eV": 5.2}}, {"distance_Å": 1.6, "all_electrons_eV": 12.88, "VASP_eV": {"Ga and Kr at 400 eV": 14.4, "Ga_d and Kr at 400 eV": 13.38, "Ga_sv_GW and Kr_GW at 900 eV": 13.5}, "error_in_%": {"Ga and Kr at 400 eV": 11.8, "Ga_d and Kr at 400 eV": 3.9, "Ga_sv_GW and Kr_GW at 900 eV": 4.8}}, {"distance_Å": 1.8, "all_electrons_eV": 6.333, "VASP_eV": {"Ga and Kr at 400 eV": 6.919, "Ga_d and Kr at 400 eV": 6.463, "Ga_sv_GW and Kr_GW at 900 eV": 6.412}, "error_in_%": {"Ga and Kr at 400 eV": 9.2, "Ga_d and Kr at 400 eV": 2.0, "Ga_sv_GW and Kr_GW at 900 eV": 1.2}}, {"distance_Å": 2.0, "all_electrons_eV": 3.189, "VASP_eV": {"Ga and Kr at 400 eV": 3.373, "Ga_d and Kr at 400 eV": 3.249, "Ga_sv_GW and Kr_GW at 900 eV": 3.192}, "error_in_%": {"Ga and Kr at 400 eV": 5.8, "Ga_d and Kr at 400 eV": 1.9, "Ga_sv_GW and Kr_GW at 900 eV": 0.1}}, {"distance_Å": 2.2, "all_electrons_eV": 1.625, "VASP_eV": {"Ga and Kr at 400 eV": 1.664, "Ga_d and Kr at 400 eV": 1.654, "Ga_sv_GW and Kr_GW at 900 eV": 1.625}}]}, "run_times": ["a free atom's levels in PySCF, in r²SCAN and then Hartree–Fock, to choose its frozen core, 2 runs (1 atoms): 3 s each on 16 vCPUs (AMD EPYC, Intel Xeon).", "all-electron runs of a free atom in PySCF: a search of its configurations in r²SCAN, and then LDA, PBE0, ωB97M-V, Hartree–Fock, MP2 and CCSD(T), 2 runs (1 atoms): 23 to 44 s each on 16 vCPUs (AMD EPYC, Intel Xeon).", "all-electron runs of the pair at each distance in PySCF: a search of its configurations in r²SCAN, and then LDA, PBE0, ωB97M-V, Hartree–Fock, MP2 and CCSD(T) (2 atoms): 1,556 s on 32 vCPUs (AMD EPYC).", "a search of the pair's configurations, in all-electron Hartree–Fock in PySCF (2 atoms): 259 s on 16 vCPUs (AMD EPYC).", "all-electron r²SCAN single points without spin in PySCF, of the pair and its atoms (2 atoms): 64 s on 16 vCPUs (AMD EPYC)."]}